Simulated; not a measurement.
{"formula": "TiPtGe", "space_group": "F-43m", "property": "piezoelectric response", "method": {"name": "r²SCAN, from the Berry phases and stresses of strained cells, the Born charges and the vibrations at Γ, at 0 K", "program": "dft", "known_error": "In our tests of r²SCAN on three crystals like wurtzite, d₃₃ was 2 to 20% from the measured one, and a soft crystal's coefficients, or those whose electrons' and atoms' parts largely cancel, can be much further off."}, "notes": ["The coefficients are the independent ones of one domain, in Voigt's notation, with x along a and y in the plane of a and b. e is for a held strain, and d for a free crystal.", "The values leave out spin–orbit coupling.", "The remaining notes are on the crystal's structure and ground state.", "In an intermetallic compound, boride, carbide or silicide of a transition metal, the gap in r²SCAN can be too wide as well as too narrow.", "With spin–orbit coupling a gap in r²SCAN is usually too narrow, so it needn't be nearer the real one than the gap without."], "caution": "Some of these results are doubtful; see the notes after them.", "values": {"largest_longitudinal_e_C_per_m2": 0.0, "largest_longitudinal_d_pC_per_N": 0.0, "largest_shear_d_pC_per_N": 0.0, "size_of_hydrostatic_d_pC_per_N": 0.0, "largest_longitudinal_g_mV_m_per_N": 0.0, "largest_thickness_coupling_k2_percent": 0.0, "largest_shear_thickness_coupling_k2_percent": 0.0, "largest_clamped_film_e31f_C_per_m2": 0.0, "largest_harvesting_figure_GPa": 0.0, "e_C_per_m2": {"e14": 0.0}, "d_pC_per_N": {"d14": 0.0}, "elastic_constants_GPa": {"C11": 227, "C12": 138, "C44": 88.7}}, "structure": {"cell": {"a": 5.947}, "sites": [["Ti", "4a", 0, 0, 0], ["Pt", "4c", 0.25, 0.25, 0.25], ["Ge", "4b", 0.5, 0.5, 0.5]], "relaxed_in": "r²SCAN", "starting_structure": "a calculated one from the Materials Project"}, "ground_state": {"method": "r²SCAN", "program": "dft", "energy_above_hull_meV_per_atom": 0, "magnetic_order": "none"}, "notes_on_the_results": {"notes": ["The longitudinal e is largest in size along [111], at 0.00 C/m². Of that, −0.24 comes from the electrons with the atoms held, and +0.24 from the atoms' shifts, to which the vibration at 248 cm⁻¹ (85% Ti and 13% Pt, by kinetic energy) gives +0.80.", "A plate's most nearly longitudinal thickness vibration has a coupling k² of under 0.1%, however the plate is cut. A shear thickness vibration's k² is under 0.1% in any cut.", "In a film that its substrate holds in the plane, the transverse coefficient e₃₁,f, which is the charge on its faces for a stretch in the plane, is up to 0.00 C/m² in size, with the film's normal along (x, y, z) = (0.56, 0.56, 0.62). The harvesting figure e₃₁,f²/ε is under 0.1 GPa.", "In size, the largest longitudinal d is 0.0 pC/N, along [111]. The largest voltage coefficient g of a plate with electrodes on its faces, which is d over the free crystal's permittivity, both along its normal, is 0.0 mV m/N, along [111]. The largest shear coefficient of any cut is 0.0 pC/N in size, with the field along [001], and the shear in the plane normal to the field. The crystal isn't polar, so an equal pressure on all sides gives no polarisation.", "No total e here reaches 0.1 C/m², and two programs' values can differ by 0.02 C/m², so e and the figures that follow from it are rough."]}, "run_times": {"this_property": ["r²SCAN DFPT Γ-point phonons, permittivity and Born charges with their ground state (3 atoms, 7×7×7 k-mesh, 8×8×8 k-mesh for the field's response in a reduced basis): 53 s on 4 vCPUs (AMD EPYC).", "r²SCAN single point with Berry-phase polarisation, 3 runs (3 atoms, 8×8×8 k-mesh): 6 to 11 s each on 4 vCPUs (AMD EPYC), summing to 27 s.", "Together these used 5.3 vCPU-minutes."]}}